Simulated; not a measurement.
{"formula": "CdP2", "space_group": "I4_122", "property": "dielectric response", "method": {"name": "r²SCAN perturbation theory, at 0 K", "program": "dft", "known_error": "In our tests against measurements, in r²SCAN, electronic permittivities of main-group and closed-shell compounds were typically 4% too high (65 crystals), and static ones under 20 were 4% off (85, mostly measured at room temperature)."}, "notes": ["In our tests on crystals that have gaps under 1.5 eV and no Pb or Bi, the electronic permittivity was up to 40% off.", "The indices and the reflectance, at normal incidence, hold well below the gap and above the vibrations, and the polarisability is by Clausius and Mossotti's relation. A single permittivity is a mean over directions, and the single index and the reflectance follow from the mean electronic permittivity. The principal indices are listed lowest first, and the birefringence is their spread.", "Tensors have x along a and y in the plane of a and b, and a Born tensor is that of the atom at its site's listed position, with a row for each direction of the field.", "The listed frequencies are harmonic, at Γ and transverse, with each degenerate set given once. Stability away from Γ wasn't calculated.", "The static permittivity is for a cell that keeps its shape, so it leaves out any part from a piezoelectric strain."], "caution": "Some of these results are doubtful; see the notes after them.", "structure": {"cell": {"a": 7.75, "c": 4.481}, "sites": [["Cd", "4a", 0, 0, 0], ["P", "8f", 0.4234, 0.25, 0.125]], "relaxed_in": "r²SCAN", "starting_structure": "a calculated one from the Alexandria database"}, "values": {"static_permittivity": 13.5, "electronic_permittivity": 9.92, "ionic_permittivity": 3.54, "refractive_index": 3.15, "principal_refractive_indices": [3.039, 3.039, 3.358], "birefringence": 0.318, "reflectance_below_the_gap": 0.268, "electronic_polarisability_Å3_per_formula_unit": 12.0, "static_permittivity_tensor": [[12.7, 0, 0], [0, 12.7, 0], [0, 0, 14.9]], "electronic_permittivity_tensor": [[9.24, 0, 0], [0, 9.24, 0], [0, 0, 11.3]], "born_charges_e": [{"site": "Cd", "mean": 2.16, "tensor": [[1.96, 1.15, 0], [1.15, 1.96, 0], [0, 0, 2.56]]}, {"site": "P", "mean": -1.08, "tensor": [[-0.79, 0, 0], [0, -1.18, -0.62], [0, -0.66, -1.28]]}], "infrared_active_frequencies_cm-1": [66, 135, 156, 273, 329, 433], "permittivity_that_each_adds": [0.67, 0.77, 1.47, 0.44, 0.19, 0.0], "other_optical_frequencies_cm-1": [115, 258, 313, 398, 447], "highest_polar_longitudinal_frequency_cm-1": 433}, "measured": ["Measured on CdP2 (tetragonal): electronic permittivity 8.1 (single crystal, in the basal plane, 300 K, infrared reflectivity oscillator fit).", "Measured on CdP2 (P43212): highest zone-centre phonon 465.7 cm⁻¹ (single crystal, infrared reflectance).", "Measured on CdP2 (P43212): refractive index 3.422 (single crystal, at 632.8 nm, in the basal plane, 293 K).", "Measured on CdP2 (P43212): refractive index 3.281 (single crystal, at 632.8 nm, along c, 293 K)."], "ground_state": {"method": "r²SCAN", "program": "dft", "energy_above_hull_meV_per_atom": 20, "magnetic_order": "none"}, "notes_on_the_results": {"notes": ["The k-mesh may be coarse for the vibrations. It wasn't refined further, since a small error in their forces would change the static permittivity by under 4%.", "Of the 3.54 that the ions add to the mean permittivity, 1.47 comes from the vibration at 156 cm⁻¹ (kinetic energy 56% Cd and 44% P), 0.77 from that at 135 cm⁻¹ (76% P and 24% Cd) and 0.67 from that at 66 cm⁻¹ (76% Cd and 24% P). The polar vibrations' mean frequency, weighted by what each adds and taken over inverse squares, is 116 cm⁻¹.", "The lowest optical vibration's kinetic energy is 76% Cd and 24% P, and the highest one's 100% P.", "The remaining notes are on the crystal's structure and ground state.", "The crystal lies 20 meV per atom above another structure of this formula, one from the Materials Project in space group P4_12_12.", "At its size, the gap in r²SCAN is typically 20 to 40% too narrow, by our tests, and can be under half the real one."]}, "run_times": {"this_property": ["r²SCAN DFPT Γ-point phonons, permittivity and Born charges with their ground state (6 atoms, 108 k-points, 9×9×9 k-mesh for the density and further k-points of its own for the field's response): 92 s on 4 vCPUs (AMD EPYC)."]}}